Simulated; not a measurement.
{"formula": "Sr4CuGa3", "space_group": "Pmm2", "property": "orbital make-up of the electronic states", "method": {"name": "r²SCAN, with Löwdin's projections of the states", "program": "our DFT code", "known_error": "In our tests on 61 crystals, our DFT code and VASP agreed within 0.05 eV on a centre and 1 point on a share nine times in ten, but another choice of orbitals often changes a share by 10 to 60% of itself, and typically moves a centre by 0.1 eV, or by 0.3 for an early metal's d and 0.7 for a metal's p."}, "notes": ["Our DFT code projects the states on free atoms' orbitals, made orthogonal by Löwdin's method, and our own script averages over energy, so counts and shares are approximate.", "A shell's centre is the mean energy of the middle 80% of its filled states, over all its element's atoms, and its marks are the means around their 10% and 90% points. Its count includes its share of the bonds, so a formally empty shell has one too.", "Energies are from the Fermi level, and states are counted down to −12 eV, or −17 for Ga 4s and Ga 4p. A shell may have gaps between its marks, so its centre is a mean and needn't be a level. Weight in a distant band can pull a mark far out, and the centre too.", "Densities of states are of both spins, and are converged to about 5%, except beside narrow peaks and in dips. Those at the Fermi level are averaged over about 0.1 eV, so beside a steep edge they take in its tail.", "The rest of the states lies in shells that aren't named, such as most elements' outer s, or in no orbital, as between the atoms. Most metals' empty p shells aren't projected on, so their neighbours' counts and shares take in part of that weight.", "The empty d shell of Sr is projected on for the shares, and not for the counts.", "The d shell of Sr is wide enough to take in part of the neighbours' states, so its weight at the Fermi level can be too high."], "structure": {"cell": {"a": 4.423, "b": 4.868, "c": 11.329}, "sites": [["Sr", "1a", 0, 0, 0], ["Sr", "1b", 0, 0.5, 0.4973], ["Sr", "1c", 0.5, 0, 0.7145], ["Sr", "1d", 0.5, 0.5, 0.2135], ["Cu", "1a", 0, 0, 0.312], ["Ga", "1b", 0, 0.5, 0.7971], ["Ga", "1c", 0.5, 0, 0.4016], ["Ga", "1d", 0.5, 0.5, 0.9175]], "relaxed_in": "r²SCAN", "starting_structure": "a calculated one from the Alexandria database"}, "values": {"filled_shells": {"Cu 3d": {"electrons_per_atom": 9.8, "centre_eV": -3.0, "lower_mark_eV": -3.3, "upper_mark_eV": -2.6}, "Ga 4s": {"electrons_per_atom": 1.4, "centre_eV": -5.95, "lower_mark_eV": -7.7, "upper_mark_eV": -2.6}, "Ga 4p": {"electrons_per_atom": 3.0, "centre_eV": -1.49, "lower_mark_eV": -4.4, "upper_mark_eV": -0.2}}, "states_at_the_fermi_level_per_eV_per_atom": 0.75, "mean_states_per_eV_per_atom_in_ranges_from_the_fermi_level": {"−1.5 to 0 eV": 0.61, "−0.3 to 0 eV": 0.71, "0 to 0.3 eV": 0.77, "0 to 1.5 eV": 0.69}, "shares_at_the_fermi_level_percent": {"Ga 4p": 46, "Sr 4d": 40, "Cu 3d": 2, "Ga 4s": 1, "the rest": 11}, "states_at_the_fermi_level_per_eV_per_atom_of_its_element": {"Sr 4d": 0.6, "Cu 3d": 0.11, "Ga 4s": 0.02, "Ga 4p": 0.92}}, "ground_state": {"method": "r²SCAN", "program": "our DFT code", "energy_above_hull_meV_per_atom": 43, "magnetic_order": "none"}, "repeats": [{"of": "the analysis of the shells", "report": ["Our own script projected VASP's r²SCAN states of our DFT code's structure on free atoms' orbitals, made orthogonal by Löwdin's method, so counts and shares are approximate.", "Filled states per atom, of the shells that this analysis covers, with their centre, and in brackets their mean energies around the 10% and the 90% mark: Cu 3d, 9.8 electrons at −3.01 eV (−3.27 to −2.66); Ga 4s, 1.4 electrons at −5.94 eV (−7.65 to −2.56); Ga 4p, 3.0 electrons at −1.49 eV (−4.38 to −0.23).", "Energies are from the Fermi level, and states are counted down to −12 eV, or −17 for Ga 4s and Ga 4p. A shell may have gaps between its marks, and a little weight in a distant band can pull either one far out."]}, {"of": "the analysis of the Fermi level", "report": ["Our own script projected VASP's r²SCAN states of our DFT code's structure on free atoms' orbitals, made orthogonal by Löwdin's method, so counts and shares are approximate.", "States at the Fermi level, per eV and per atom of each element: Sr 4d 0.598, Cu 3d 0.111, Ga 4s 0.020 and Ga 4p 0.920. So the states there are 40% Sr 4d, 2% Cu 3d, 1% Ga 4s, 46% Ga 4p and 10% in other orbitals. The d shell of Sr is wide enough to take in part of its neighbours' states, so its share can be too high.", "All the states, of both spins, per eV and atom: 0.743 at the Fermi level. Below it they average 0.709 over 0.3 eV and 0.614 over 1.5 eV, and above it 0.774 and 0.692.", "Within 1.5 eV of the Fermi level, and averaged over about 0.1 eV, that density is highest (0.96) at +1.05 eV. It is lowest (0.42) at −1.10 eV."]}], "notes_on_the_results": {"notes": ["Within 1.5 eV of the Fermi level the density of states, per eV and atom and averaged over about 0.1 eV, is highest (0.96) at +1.05 eV. Within 1.5 eV of the Fermi level it is lowest (0.42) at −1.10 eV."]}, "run_times": {"this_property": ["Our DFT code, r²SCAN single point with density of states, 2 runs (8 atoms, 224 k-points, 1,260-point k-mesh for the density of states): 36 to 46 s each on 16 vCPUs (AMD EPYC).", "Of these, the runs added for the analysis of the shells (methods run: r²SCAN) used 12 vCPU-minutes.", "Of these, the runs added for the analysis of the Fermi level (methods run: r²SCAN) used 9.6 vCPU-minutes.", "A calculation may also rest on runs that weren't added for it."]}}